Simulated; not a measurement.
{"formula": "CaSnF6", "space_group": "Fm-3m", "property": "point defect", "of": {"defect": "Nb on Sn's site"}, "method": {"name": "r²SCAN supercell at one k-point, searched from several starting structures in PBEsol, corrected for its size, and set against HSE06's band edges", "program": "VASP 6.6.1, with our DFT code for the band edges and the permittivity, and pydefect 0.10.1 for the correction", "known_error": "Twenty donors' levels were 0.15 eV from measured ones on average, but the seven deeper than 0.1 eV were 0.4 off and the worst 1.4; formation energies were 0.5 eV off for Schottky and Frenkel pairs, nearly all in halides, and a like calculation of neutral oxygen vacancies was 0.8 eV off."}, "notes": ["Each charge's spin was chosen at a k-point that splits degenerate levels, and in PBEsol unless another came close there, so a higher one may be the true one. Only the nearest neighbours are listed, so longer bonds may be left out.", "The remaining notes are on the crystal's structure and ground state.", "The gap of a halide in r²SCAN is typically 25 to 35% too narrow, by our tests."], "caution": "Some of these results are doubtful; see the notes after them.", "values": {"stable_charges": null, "transition_levels": null}, "structure": {"cell": {"a": 8.427}, "sites": [["Ca", "4a", 0, 0, 0], ["Sn", "4b", 0.5, 0.5, 0.5], ["F", "24e", 0.2664, 0, 0]], "relaxed_in": "r²SCAN", "starting_structure": "a calculated one from the Materials Project"}, "ground_state": {"method": "r²SCAN", "program": "our DFT code", "energy_above_hull_meV_per_atom": 0, "magnetic_order": "none"}, "notes_on_the_results": {"notes": ["Charges from +1 to −3 were calculated, in a supercell of 48 atoms whose images lie 10.3 Å apart. There, at one mean-value k-point, away from Γ, VASP relaxed 18 defect structures with PBEsol, and then, with r²SCAN, the best at each charge that the defect held. A relaxation stops, often at its first step in the second functional, once it is predicted to gain under 4 meV more in the first or 8 meV in the second, and that gain is counted. One that runs out of steps may have up to 50 meV left. The size correction (after Kumagai and Oba) uses a static permittivity of 4.4.", "The band edges are HSE06's, by our DFT code, 8.1 eV apart. Aligned by the mean electrostatic potential, HSE06's valence-band top lies 1.12 eV below r²SCAN's, and its conduction-band bottom 0.28 eV above r²SCAN's, whose gap is 6.69 eV with the supercell's settings. These values leave out spin–orbit coupling, which hardly changes the ground state's gap. Unless it is said below, a deep level stays put while those edges move, so its depth changes by that edge's shift.", "The defect's levels aren't settled, since at a charge of −2 a run didn't finish or didn't settle, and at a charge of −3 the whole cell rearranged. Started from the same rearrangement, the perfect supercell gains nothing that matters in PBEsol, so the rearrangement is the defect's own, and reaches too far for this cell.", "The study goes on without counting those runs of the defect, so none of the numbers below is settled. That leaves no calculated state at a charge of −2, though one there may be stable. It may lie far lower, so any formation energy below may be far too high, and any charge beyond those that were calculated is a guess. As the Fermi level rises through the gap, the defect's charge goes from +1 to 0, then −1. (+1/0) lies 5.55 eV above the valence-band top and 2.55 eV below the conduction-band bottom. (0/−1) lies 8.04 eV above the valence-band top and 0.05 eV below the conduction-band bottom. A missing state could only deepen the donor level.", "At a charge of +1, it has 6 F at 1.93 Å, where Sn had 6 F at 1.97 Å. At a charge of 0, with one unpaired electron and 93% of the atoms' spin on one Nb, it has 6 F at 1.99 to 2.02 Å, where Sn had 6 F at 1.97 Å. At a charge of −1, with two unpaired electrons and 92% of the atoms' spin on one Nb, it has 6 F at 2.07 Å, where Sn had 6 F at 1.97 Å.", "Formation energy, not settled: −0.13 eV with the Fermi level in mid-gap (−4.18 eV at the valence-band top and 1.32 eV at the conduction-band bottom), under the conditions of growth that favour the defect most, with chemical potentials, counted from the elements at 0 K, of −4.00 eV for Nb and −0.69 eV for Sn, in equilibrium with solid CaF₂ from the Materials Project, solid CaNbF₇ from our own calculations and solid CaSn₂F₆ from the Materials Project. Where the energy is below zero, the defect would form until it had moved the Fermi level.", "At a charge of 0 the defect can capture a hole from the valence-band top, which frees 5.55 eV. Its luminescence isn't settled, since its levels aren't, so these numbers are only for information. The atoms then move, by 1.9 amu^½ Å in mass-weighted distance, and give 1.44 eV to phonons, so the emission peaks at 4.10 eV. Of that relaxation, 0.64 eV is the correction for the cell's size, mostly for the ions' polarisation beyond it. The motion and its forces are only those within the cell. By the forces that set off that motion, the phonons' mean energy is 75 meV, and so the Huang–Rhys factor is 19. That makes the band 0.78 eV wide at half its height in the cold, and 0.82 eV at 300 K. The two states' parabolas cross 2.9 eV up, which is the classical barrier to capture without light. Any error in HSE06's gap passes into these energies.", "At a charge of −2 and −3 at least one starting structure didn't settle, or rearranged the whole cell, and is left out. Where Nb has a partly filled d or f shell, its levels are less sure, since r²SCAN misplaces such a shell. (0/−1) lies inside r²SCAN's own conduction band, and is in the gap only if it really stays put while that edge moves to HSE06's.", "These further numbers aren't settled. Another state at a charge of −3 isn't counted, since the whole cell rearranged. If it is counted, then by r²SCAN's own states, at +1, 0, −1, −2 and −3, (0/−3) lies 0.72 eV below the conduction-band bottom.", "Another form of this crystal is 2 meV per atom lower, so this one may be unstable to a distortion that this supercell can't hold."]}, "run_times": {"this_property": ["Our DFT code, HSE06 single point (8 atoms, 4×4×4 k-mesh): 12 s on 16 vCPUs (AMD EPYC).", "Our DFT code, r²SCAN single point with band energies (8 atoms, 5×5×5 k-mesh, bands at 4 k-points): 5 s on 4 vCPUs (AMD EPYC).", "Our DFT code, r²SCAN DFPT Γ-point phonons, permittivity and Born charges with their ground state (8 atoms, 4×4×4 k-mesh, further k-points of its own for the field's response): 27 s on 4 vCPUs (AMD EPYC).", "pydefect, finite-size charge corrections, 23 runs: 1 to 2 s each on 4 vCPUs (AMD EPYC), summing to 44 s.", "Its runs, timed or not, include those on the perfect crystal, and any on an element, but not those behind its hull of competing phases."]}}